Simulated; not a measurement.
{"formula": "Ta2VRh5", "space_group": "Pbam", "property": "Bader charges", "method": {"name": "r²SCAN, with Bader's analysis of the density", "program": "our DFT code", "known_error": "In our tests on over 100 crystals, our DFT code's and VASP's mean charges of an element differed by 0.01 e in the median, and by about 0.3 e at most, in perchlorates, where our DFT code's match a calculation with all the electrons."}, "notes": ["Sites are numbered by element in the order of the structure's list, and are given only where an element's atoms differ by 0.05 e or more.", "A Bader charge is not an oxidation state: in a salt it's usually smaller, and in an alloy it also counts how the atoms share the space.", "Our own script averages the atoms' charges, and gives any maximum of the density on a bond between two like atoms of a non-metal or metalloid to those atoms.", "Electrons between the atoms, as in an electride, count as an atom's unless the density has a maximum there.", "The values leave out spin–orbit coupling.", "The remaining notes are on the crystal's structure and ground state.", "r²SCAN can give a metal moments that are too large, or that the real one lacks, and can choose the wrong order."], "values": {"mean_charges_e": {"Ta": 1.45, "V": 1.1, "Rh": -0.8}, "charges_of_unlike_sites_e": {"Rh1": -0.82, "Rh2": -0.86, "Rh3": -0.73}, "mean_basin_volumes_Å3": {"Ta": 12.7, "V": 9.9, "Rh": 16.3}}, "structure": {"cell": {"a": 5.478, "b": 10.918, "c": 3.909}, "sites": [["Ta", "4g", 0.2126, 0.365, 0], ["V", "2b", 0, 0, 0.5], ["Rh", "2d", 0, 0.5, 0.5], ["Rh", "4g", 0.2219, 0.116, 0], ["Rh", "4h", 0.0347, 0.7539, 0.5]], "relaxed_in": "r²SCAN", "starting_structure": "a calculated one from the Alexandria database"}, "ground_state": {"method": "r²SCAN", "program": "our DFT code", "energy_above_hull_meV_per_atom": 13, "magnetic_order": "antiferromagnetic"}, "run_times": {"this_property": ["Our DFT code, r²SCAN single point with Bader charges (32 atoms, 240 k-points, spin-polarised): 90 s on 16 vCPUs (AMD EPYC)."]}}